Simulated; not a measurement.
{"formula": "Ga8As7P", "space_group": "F-43m", "property": "lattice thermal conductivity", "of": {"temperature_K": 600}, "method": {"name": "the phonons' Boltzmann equation with three-phonon, four-phonon and isotope scattering, and wave-like tunnelling between branches, on forces from r²SCAN", "program": "The DFT code, phono3py 4.13 and FourPhonon 1.3, with our own scripts for the force constants", "known_error": "In our test of r²SCAN near 300 K on 44 crystals that are bonded in three dimensions, it lay typically 13% above single crystals' measured values and 50% above polycrystals', and one in ten was off by a factor of 2."}, "notes": ["The conductivity is the ordered model's. Scattering by disorder is left out, so the disordered alloy's may be several times lower, above all where it mixes unlike masses.", "The conductivity is a mean over directions, for the perfect lattice as it is at 0 K, whether or not that survives to this temperature.", "The force constants were fitted to the forces in 54 randomly displaced supercells, with Born charges found by perturbation theory with r²SCAN.", "The strongest bonds set the cubic forces' share, which says little of a loosely held atom.", "The carriers' medians are weighted by the heat that each mode carries, and that of the free path needn't be the product of the other two. These medians follow whichever modes still carry the heat, so more scattering can raise them.", "Branches are counted from the lowest at each wavevector.", "The phonons' mesh has 343 wavevectors, and a listed mode's share of the heat is that of all its equivalent wavevectors together. The modes nearest Γ also stand for the longer waves that the mesh misses, so their shares, and those of the lowest frequencies, depend on the mesh. The four-phonon rates are sampled at random, so the lifetime and share of a mode that is scattered mostly that way can be far off.", "Tunnelling between branches is in the conductivity, and is left out of the shares of the heat and of the medians. Tunnelling isn't calculated again for any figure in grains, with one isotope or without four-phonon scattering.", "The grains' walls are taken to scatter every phonon.", "This cell is nearly made up of copies of a smaller one, whose branches it folds together, so tunnelling's share isn't settled. In our test, on structures that a learned potential relaxed and with its forces, practically pure MgO, Si and AlN in cells of 16 to 64 atoms got 11 to 25% less conductivity than in their own cells, and up to 22% of it counted as tunnelling, against under 1%.", "Wavevectors q are in the reciprocal axes of the conventional cell.", "The remaining notes are on the crystal's structure and ground state.", "The gap in r²SCAN is typically 20 to 30% too narrow, by our tests."], "structure": {"cell": {"a": 11.278}, "sites": [["Ga", "16e", 0.1251, 0.1251, 0.1251], ["Ga", "16e", 0.6227, 0.6227, 0.6227], ["As", "4a", 0, 0, 0], ["As", "24g", -0.0001, 0.25, 0.25], ["P", "4b", 0.5, 0.5, 0.5]], "relaxed_in": "r²SCAN", "starting_structure": "an ordered model of a disordered alloy, made by putting other elements into a structure from the Materials Project or the Crystallography Open Database and relaxing it with the learned potential PET-OMat"}, "values": {"conductivity_W_per_m_K": 16, "isotopically_pure_conductivity_W_per_m_K": 16, "conductivity_in_100_nm_grains_W_per_m_K": 7.4, "lattice_thermal_diffusivity_mm2_per_s": 8.7, "isochoric_heat_capacity_MJ_per_m3_K": 1.81, "heat_carriers": {"median_free_path_nm": 150, "median_speed_km_per_s": 2.6, "median_lifetime_ps": 56, "percent_of_heat_capacity_that_carries_half_the_heat": 1.0}, "frequency_below_which_heat_is_carried_cm-1": {"50%": 48, "90%": 109}, "percent_of_heat_by_frequency_cm-1": {"0 to 40": 20, "40 to 60": 40, "60 to 80": 17, "80 to 100": 9, "100 to 120": 6, "120 to 140": 2, "140 to 160": 1, "over 160": 5}, "percent_of_heat_by_branch": {"1": 28, "2": 19, "3": 21, "4": 6, "5": 1, "6": 1, "7 to 48": 24}, "modes_that_carry_the_most_heat": [{"branch": 3, "at": "q = (2/7, 0, 0)", "equivalent_wavevectors": 6, "frequency_cm-1": 40, "speed_km_per_s": 4.7, "lifetime_ps": 180, "percent_of_heat": 9.0}, {"branch": 3, "at": "q = (1/7, 1/7, 1/7)", "equivalent_wavevectors": 8, "frequency_cm-1": 40, "speed_km_per_s": 5.4, "lifetime_ps": 71, "percent_of_heat": 6.6}, {"branch": 2, "at": "q = (1/7, 1/7, 1/7)", "equivalent_wavevectors": 8, "frequency_cm-1": 20, "speed_km_per_s": 2.6, "lifetime_ps": 220, "percent_of_heat": 4.9}, {"branch": 1, "at": "q = (1/7, 1/7, 1/7)", "equivalent_wavevectors": 8, "frequency_cm-1": 20, "speed_km_per_s": 2.6, "lifetime_ps": 220, "percent_of_heat": 4.9}, {"branch": 1, "at": "q = (3/7, 1/7, 1/7)", "equivalent_wavevectors": 24, "frequency_cm-1": 41, "speed_km_per_s": 3.0, "lifetime_ps": 76, "percent_of_heat": 4.6}, {"branch": 1, "at": "q = (2/7, 2/7, 0)", "equivalent_wavevectors": 12, "frequency_cm-1": 30, "speed_km_per_s": 2.4, "lifetime_ps": 200, "percent_of_heat": 4.1}, {"branch": 4, "at": "q = (3/7, 1/7, 1/7)", "equivalent_wavevectors": 24, "frequency_cm-1": 70, "speed_km_per_s": 4.5, "lifetime_ps": 24, "percent_of_heat": 3.4}, {"branch": 1, "at": "q = (3/7, 3/7, 1/7)", "equivalent_wavevectors": 24, "frequency_cm-1": 44, "speed_km_per_s": 2.0, "lifetime_ps": 140, "percent_of_heat": 3.3}], "heat_capacity_weighted_anharmonic_linewidth_percent_of_frequency": 1.3, "cubic_forces_at_classical_thermal_displacements_percent_of_harmonic": 22, "four_phonon_percent_of_heat_carrying_phonons_scattering": 15, "tunnelling_percent_of_conductivity": null}, "ground_state": {"method": "r²SCAN", "program": "dft", "energy_above_hull_meV_per_atom": 3, "magnetic_order": "none"}, "notes_on_the_results": {"notes": ["The conductivity would be 18% higher without four-phonon scattering, and 1% lower in the relaxation-time approximation.", "Our own correction for the longest sound waves, which phono3py's mesh samples poorly, gives 14% of the conductivity.", "A separate calculation of its harmonic spectrum, by frozen waves, found no imaginary mode at its own wavevectors."]}, "run_times": {"this_property": ["Drawing of randomly displaced supercells: 1 s on 4 vCPUs (AMD EPYC).", "r²SCAN single point, 6 runs (48 atoms, 4 k-points): 25 to 32 s each on 4 vCPUs (AMD EPYC), summing to 2.9 min.", "r²SCAN single point, 52 runs: from 12 s (64 atoms, 4 k-points) to 68 s (80 atoms, 12 k-points) on 16 vCPUs (AMD EPYC), summing to 21 min.", "r²SCAN DFPT permittivity and Born charges with their ground state (16 atoms, 4×4×4 k-mesh, 7×7×7 k-mesh for the density and further k-points of its own for the field's response): 45 s on 16 vCPUs (AMD EPYC).", "phono3py and FourPhonon, phonon Boltzmann transport with three-phonon scattering and randomly sampled four-phonon processes, after a fit of force constants to given forces (16 atoms, 343 three-phonon q-points): 55 s on 16 vCPUs (AMD EPYC).", "Together these used 6.3 vCPU-hours."]}}